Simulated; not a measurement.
{"formula": "Li2BaMg2Si2", "space_group": "R-3m", "property": "core-level binding energy in X-ray photoemission", "of": {"line": "Ba 3d5/2"}, "method": {"name": "HSE06 without the valence electrons' spin–orbit coupling, with a core electron lifted to the Fermi level on one atom in a supercell of 28 atoms, and the valence electrons relaxed (ΔSCF)", "program": "dft", "known_error": "In our tests without moments, this calculation in HSE06 put 15 measured lines of elements past Ti too low by 0.4 to 2.8 eV, and in our runs it put the 3d lines of Ba and Cs about 5 eV below estimates that add r²SCAN's shift to the metal's measured line, so only differences between one element's crystals should be set against measurements."}, "notes": ["The energies are the calculation's own, with no measured line to set their scale. In the supercell, the DFT code's search for a lower state of the electrons was off. Satellites, vibrations and surfaces are left out."], "caution": "Some of these results are doubtful; see the notes after them.", "values": {"binding_energy_from_the_fermi_level_eV": 776.19, "counted_from": "the Fermi level"}, "structure": {"cell": {"a": 4.567, "c": 26.178}, "sites": [["Li", "6c", 0, 0, 0.4303], ["Ba", "3a", 0, 0, 0], ["Mg", "6c", 0, 0, 0.1357], ["Si", "6c", 0, 0, 0.2413]], "relaxed_in": "r²SCAN", "starting_structure": "a measured one from the Crystallography Open Database"}, "ground_state": {"method": "r²SCAN", "program": "dft", "energy_above_hull_meV_per_atom": 0, "magnetic_order": "none"}, "notes_on_the_results": {"notes": ["The crystal has few states at the Fermi level, so the lifted electron may raise that level in the supercell, and the energy with it. In r²SCAN such crystals' lines lay up to 0.8 eV above those with the electron taken out.", "The same calculation in plain r²SCAN gives 779.06 eV. Part of that difference is the core's own, and alike in all of the element's crystals.", "The remaining notes are on the crystal's structure and ground state.", "The ground state's bands, in r²SCAN, touch or overlap only slightly, and that functional can close a real gap."]}, "run_times": {"this_property": ["HSE06 single point (7 atoms, 200 k-points): 13 s on 16 vCPUs (AMD EPYC).", "HSE06 ΔSCF core-level binding energy from a ground state and a spin-polarised core-hole run (28 atoms, 50 k-points): 7.3 min on 32 vCPUs (AMD EPYC).", "r²SCAN single point (7 atoms, 200 k-points): 5 s on 4 vCPUs (AMD EPYC).", "r²SCAN ΔSCF core-level binding energy from a ground state and a spin-polarised core-hole run (28 atoms, 50 k-points): 45 s on 16 vCPUs (AMD EPYC).", "Together these used 4.2 vCPU-hours."]}}